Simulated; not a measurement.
{"formula": "Ni2RhCuN", "space_group": "P4/mmm", "property": "a calculation that gave no result", "of": {"calculation": "the spins' linear response", "settings": {"transition": "Curie", "functional": "r2SCAN"}}, "method": {"name": "the spins' linear response, for the crystal as relaxed in r²SCAN", "program": "dft"}, "caution": "The crystal's structure or ground state is in some doubt; see the notes after the results.", "structure": {"cell": {"a": 3.72, "c": 3.965}, "sites": [["Ni", "2e", 0, 0.5, 0.5], ["Rh", "1a", 0, 0, 0], ["Cu", "1c", 0.5, 0.5, 0], ["N", "1b", 0, 0, 0.5]], "relaxed_in": "r²SCAN", "starting_structure": "a calculated one from the Alexandria database"}, "ground_state": {"method": "r²SCAN", "program": "dft", "energy_above_hull_meV_per_atom": 75, "magnetic_order": "ferromagnetic", "kind_of_order_is_decided_in_this_method": false}, "notes_on_the_results": {"notes": ["The calculation in r²SCAN gave no ordering temperature. The response couldn't be completed, as happens where a moment dies on the finer mesh or the state is unstable, so there are no values.", "The remaining notes are on the crystal's structure and ground state.", "The magnetic order is undecided, since the lowest states are too close to rank with confidence. DFT often gives a metal weak moments that the real one lacks, so this one's may not be real."]}, "run_times": {"this_calculation": ["r²SCAN single point (5 atoms, 250 k-points, spin-polarised, light settings): 5 s on 4 vCPUs (Intel Xeon).", "r²SCAN single point with exchange couplings, stopped by an error (5 atoms, 13×13×13 k-mesh, spin-polarised): 47 s on 16 vCPUs (Intel Xeon).", "Together these used 13 vCPU-minutes."]}}